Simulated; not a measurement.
{"formula": "Li4CaEuGe2", "space_group": "Pmm2", "property": "relaxed structure and formation energy", "method": {"name": "r²SCAN", "program": "dft", "known_error": "On alloys and other crystals with few anions or none in our tests, it missed measured formation enthalpies by 0.05 eV per atom and volumes by 1.5% on average. Its competing phases and elements may have used any of our builds. Put on one zero, their energies agreed within 0.13 meV per atom in nine of ten, but about one magnetic run in fifty ended in another state."}, "notes": ["A learned potential took the relaxation's first steps, and DFT finished it. No distortion of lower symmetry was looked for, except any that an order of spins or orbitals brings, so the crystal may be unstable against one.", "The hull is built from a list of measured and predicted phases of these elements, in the same method. Most of those were relaxed by a learned potential and then loosely by DFT, which in a few left the potential's cell as it was.", "The states at the Fermi level are averaged over about 0.1 eV.", "A label such as Li1 counts that element's sites, in the structure's order.", "Our list of phases has no other structure of this formula, so none was compared.", "r²SCAN puts Eu's filled 4f levels too high, which narrows the gap of a compound of divalent Eu or closes it, and its volume can be 5% too small.", "r²SCAN can choose the wrong magnetic order in a metal."], "caution": "Some of these results are doubtful; see the notes after them.", "structure": {"cell": {"a": 4.611, "b": 5.857, "c": 6.373}, "sites": [["Li", "2g", 0, 0.2228, 0], ["Li", "2h", 0.5, 0.2759, 0.1966], ["Ca", "1a", 0, 0, 0.5304], ["Eu", "1d", 0.5, 0.5, 0.6711], ["Ge", "1b", 0, 0.5, 0.3355], ["Ge", "1c", 0.5, 0, 0.8606]], "relaxed_in": "r²SCAN", "before_relaxation": {"source": "a calculated one from the Open Quantum Materials Database", "space_group": "Pmm2", "cell": {"a": 4.582, "b": 5.871, "c": 6.271}, "sites": [["Li", "2g", 0, 0.2249, 0], ["Li", "2h", 0.5, 0.2748, 0.2005], ["Ca", "1a", 0, 0, 0.5269], ["Eu", "1d", 0.5, 0.5, 0.6783], ["Ge", "1b", 0, 0.5, 0.3377], ["Ge", "1c", 0.5, 0, 0.8614]]}}, "values": {"formation_energy_eV_per_atom": -0.502, "energy_above_hull_meV_per_atom": 1, "cohesive_energy_eV_per_atom": 2.79, "band_gap_eV": 0.0, "states_at_fermi_level_per_eV_per_atom": 0.34, "unenhanced_sommerfeld_coefficient_mJ_per_K2_per_mol_of_atoms": 0.81, "density_g_per_cm3": 3.52, "volume_Å3_per_atom": 21.51, "magnetic_order": "antiferromagnetic", "kind_of_order_is_decided_in_this_method": false, "net_moment_μB_per_formula_unit": 0.0, "dimensions_of_bonding": 3, "is_polar": true, "nearest_neighbours_Å": {"Li–Li": 2.61, "Li–Ge": 2.68, "Ca–Ge": 3.12, "Eu–Ge": 3.14}, "neighbours": {"Li1": "4 Li (1 at 2.61, 2 at 2.64 and 1 at 3.25 Å), 3 Ge (1 at 2.68 and 2 at 2.79 Å), 2 Ca at 3.26 and 3.62 Å and 2 Eu at 3.51 Å", "Li2": "4 Li (1 at 2.63, 2 at 2.64 and 1 at 3.23 Å), 3 Ge (1 at 2.68 and 2 at 2.80 Å), 2 Eu at 3.30 and 3.60 Å and 2 Ca at 3.53 Å", "Ca": "4 Ge (2 at 3.12 and 2 at 3.18 Å), 8 Li (2 at 3.26, 4 at 3.53 and 2 at 3.62 Å) and 4 Eu at 3.83 Å", "Eu": "4 Ge (2 at 3.14 and 2 at 3.17 Å), 8 Li (2 at 3.30, 4 at 3.51 and 2 at 3.60 Å) and 4 Ca at 3.83 Å", "Ge1": "6 Li (2 at 2.68 and 4 at 2.80 Å), 2 Eu at 3.14 Å and 2 Ca at 3.18 Å", "Ge2": "6 Li (2 at 2.68 and 4 at 2.79 Å), 2 Ca at 3.12 Å and 2 Eu at 3.17 Å"}, "lowest_mixture_of_other_formulas": [{"formula": "Li2CaGe", "space_group": "Pmmn", "share_of_atoms": 0.5, "formation_energy_eV_per_atom": -0.516, "structure_is_from": "OQMD"}, {"formula": "Li2EuGe", "space_group": "Pmmn", "share_of_atoms": 0.5, "formation_energy_eV_per_atom": -0.491, "structure_is_from": "Alexandria"}], "energy_above_that_mixture_meV_per_atom": 1}, "notes_on_the_results": {"notes": ["The formation energy is relative to bcc Li, fcc Ca, distorted bcc Eu (antiferromagnetic in r²SCAN) and diamond Ge.", "The magnetic order is undecided, since the lowest states are too close to rank with confidence."]}, "run_times": {"relaxation_and_ground_state": ["The learned potential PET-OMat, first guess at the structure, which DFT may not use (8 atoms): 16 s on 4 vCPUs (Intel Xeon).", "r²SCAN single point, 7 runs (8 atoms, spin-polarised): from 14 s (54 k-points) to 42 s (378 k-points, light settings) on 4 vCPUs (Intel Xeon), summing to 3.8 min.", "r²SCAN single point, 12 runs (spin-polarised): from 11 s (16 atoms, 144 k-points, light settings) to 79 s (32 atoms, 126 k-points, light settings) on 16 vCPUs (Intel Xeon), summing to 5.2 min.", "r²SCAN relaxation (8 atoms, 240 k-points, spin-polarised, 6 steps): 25 s on 16 vCPUs (Intel Xeon).", "r²SCAN single point with band energies (16 atoms, 288 k-points, bands at 130 k-points, spin-polarised): 2.1 min on 16 vCPUs (Intel Xeon).", "Together these used 2.3 vCPU-hours."]}}